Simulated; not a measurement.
{"formula": "Sr2CoRuO6", "space_group": "C2/m", "property": "electronic permittivity and Born charges", "method": {"name": "HSE06 perturbation theory, with the ions held, on the structure from r²SCAN+U (U = 2.3 eV on Co), in its magnetic order and averaged over that order's domains", "program": "dft", "known_error": "In our tests of HSE06 on 15 magnetic insulators, beside four in which it gave no value or didn't finish, the electronic permittivity was typically 6% from the measured one, and no crystal's mean error was much over 10%, except in two compounds of Eu, whose values were 20 and 51% too high, but no tested crystal had a moment on a 4d or 5d metal."}, "notes": ["The indices and the reflectance, at normal incidence, hold well below the gap and above the vibrations, and the polarisability is by Clausius and Mossotti's relation. A single permittivity is a mean over directions, and the single index and the reflectance follow from the mean electronic permittivity. The principal indices are listed lowest first, and the birefringence is their spread.", "Tensors have x along a and y in the plane of a and b, and a Born tensor is that of the atom at its site's listed position, with a row for each direction of the field. An element's sites are numbered in the structure's order.", "The structure's stability wasn't tested in HSE06.", "The remaining notes are on the crystal's structure and ground state.", "r²SCAN+U can choose the wrong magnetic order, or give one to a crystal that really has none.", "With a U, an order of the d orbitals can distort a crystal far more than it really does."], "caution": "Some of these results are doubtful; see the notes after them.", "structure": {"cell": {"a": 7.903, "b": 8.01, "c": 5.456, "beta": 136.12}, "sites": [["Sr", "4h", 0, 0.2493, 0.5], ["Co", "2a", 0, 0, 0], ["Ru", "2b", 0, 0.5, 0], ["O", "4g", 0, 0.2575, 0], ["O", "4i", 0.2135, 0, 0.4904], ["O", "4i", 0.2884, 0, 0.0636]], "relaxed_in": "r²SCAN+U (U = 2.3 eV on Co)", "starting_structure": "a calculated one from the Alexandria database"}, "values": {"electronic_permittivity": 6.79, "refractive_index": 2.61, "principal_refractive_indices": [2.473, 2.481, 2.844], "birefringence": 0.371, "reflectance_below_the_gap": 0.198, "electronic_polarisability_Å3_per_formula_unit": 18.8, "electronic_permittivity_tensor": [[6.16, 0, -0.12], [0, 6.12, 0], [-0.12, 0, 8.08]], "born_charges_e": [{"site": "Sr", "mean": 2.53, "tensor": [[2.51, 0, -0.07], [0, 2.6, 0], [-0.03, 0, 2.49]]}, {"site": "Co", "mean": 5.88, "tensor": [[4.91, 0, 0.26], [0, 4.81, 0], [-1.01, 0, 7.94]]}, {"site": "Ru", "mean": 7.22, "tensor": [[7.15, 0, -0.52], [0, 7.07, 0], [0.34, 0, 7.44]]}, {"site": "O1", "mean": -2.81, "tensor": [[-1.62, 0, -0.01], [0, -5.0, 0], [0.03, 0, -1.79]]}, {"site": "O2", "mean": -3.44, "tensor": [[-1.88, 0, -0.18], [0, -1.88, 0], [0.19, 0, -6.56]]}, {"site": "O3", "mean": -2.84, "tensor": [[-5.04, 0, 0.39], [0, -1.65, 0], [0.14, 0, -1.83]]}]}, "ground_state": {"method": "r²SCAN+U", "program": "dft", "energy_above_hull_meV_per_atom": 0, "magnetic_order": "antiferromagnetic", "kind_of_order_is_decided_in_this_method": false}, "notes_on_the_results": {"notes": ["Where the gap without exact exchange is narrow or closed, as it is here, HSE06's electronic permittivity can be far off.", "The remaining notes are on the crystal's structure and ground state.", "Against the structure on which the magnetic orders were first compared, the lowest one's relaxation strains the crystal by up to 3.3% and shifts atoms by up to 0.18 Å.", "The crystal has moments on Ru, which has no U, and in our tests on such compounds the gap in r²SCAN+U was typically a third of HSE06's.", "The ground state leaves out spin–orbit coupling, which is strong on Ru, and can change or remove the moments, and with them the order and any gap."]}, "run_times": {"this_property": ["HSE06 single point (20 atoms, 36 k-points, spin-polarised): 25 min on 16 vCPUs (Intel Xeon).", "HSE06 DFPT permittivity and Born charges with their ground state (20 atoms, 36 k-points, further k-points of its own for the field's response, spin-polarised): 58 min on 32 vCPUs (Intel Xeon).", "Together these used 38 vCPU-hours."]}}